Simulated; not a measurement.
{"formula": "ScTaVO6", "space_group": "P4_2nm", "property": "electronic permittivity and Born charges", "method": {"name": "HSE06 perturbation theory, with the ions held, on the structure from r²SCAN+U (U = 1 eV on V), in its magnetic order", "program": "dft", "known_error": "In our tests of HSE06 on 15 magnetic insulators, beside four in which it gave no value or didn't finish, the electronic permittivity was typically 6% from the measured one, and no crystal's mean error was much over 10%, except in two compounds of Eu, whose values were 20 and 51% too high."}, "notes": ["The indices and the reflectance, at normal incidence, hold well below the gap and above the vibrations, and the polarisability is by Clausius and Mossotti's relation. A single permittivity is a mean over directions, and the single index and the reflectance follow from the mean electronic permittivity. The principal indices are listed lowest first, and the birefringence is their spread.", "Tensors have x along a and y in the plane of a and b, and a Born tensor is that of the atom at its site's listed position, with a row for each direction of the field. An element's sites are numbered in the structure's order.", "The values leave out spin–orbit coupling.", "The remaining notes are on the crystal's structure and ground state.", "r²SCAN+U can choose the wrong magnetic order, or give one to a crystal that really has none.", "A U can give moments to a compound with one d electron that really has none, as it does the metal SrVO₃, and VO₂, whose ions really pair."], "caution": "Some of these results are doubtful; see the notes after them.", "structure": {"cell": {"a": 4.66, "c": 9.236}, "sites": [["Sc", "2a", 0, 0, 0], ["Ta", "2a", 0, 0, 0.3382], ["V", "2a", 0, 0, 0.6698], ["O", "4c", 0.1871, 0.1871, 0.5052], ["O", "4c", 0.201, 0.201, 0.8274], ["O", "4c", 0.2107, 0.2107, 0.1803]], "relaxed_in": "r²SCAN+U (U = 1 eV on V)", "starting_structure": "a calculated one from the Alexandria database"}, "values": {"electronic_permittivity": 5.33, "refractive_index": 2.31, "principal_refractive_indices": [2.294, 2.294, 2.338], "birefringence": 0.044, "reflectance_below_the_gap": 0.156, "electronic_polarisability_Å3_per_formula_unit": 14.1, "electronic_permittivity_tensor": [[5.26, 0, 0], [0, 5.26, 0], [0, 0, 5.47]], "born_charges_e": [{"site": "Sc", "mean": 4.38, "tensor": [[4.33, -0.42, 0], [-0.42, 4.33, 0], [0, 0, 4.48]]}, {"site": "Ta", "mean": 7.49, "tensor": [[7.3, -0.67, 0], [-0.67, 7.3, 0], [0, 0, 7.88]]}, {"site": "V", "mean": 6.07, "tensor": [[6.03, -1.51, 0], [-1.51, 6.03, 0], [0, 0, 6.15]]}, {"site": "O1", "mean": -2.86, "tensor": [[-2.41, -1.04, -0.07], [-1.04, -2.41, -0.07], [0.03, 0.03, -3.77]]}, {"site": "O2", "mean": -2.96, "tensor": [[-3.11, -1.71, -0.36], [-1.71, -3.11, -0.36], [-0.45, -0.45, -2.65]]}, {"site": "O3", "mean": -3.15, "tensor": [[-3.31, -2.01, 0.69], [-2.01, -3.31, 0.69], [0.54, 0.54, -2.84]]}]}, "ground_state": {"method": "r²SCAN+U", "program": "dft", "energy_above_hull_meV_per_atom": 50, "magnetic_order": "ferromagnetic"}, "notes_on_the_results": {"notes": ["Where the gap without exact exchange is narrow or closed, as it is here, HSE06's electronic permittivity can be far off.", "The structure's stability wasn't tested in HSE06. In r²SCAN+U a vibration at Γ is imaginary, at 86i cm⁻¹."]}, "run_times": {"this_property": ["HSE06 single point (18 atoms, 75 k-points, spin-polarised): 3.2 min on 16 vCPUs (AMD EPYC).", "HSE06 DFPT permittivity and Born charges with their ground state (18 atoms, 75 k-points, further k-points of its own for the field's response, spin-polarised): 3.9 min on 32 vCPUs (AMD EPYC).", "Together these used 2.9 vCPU-hours."]}}